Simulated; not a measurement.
{"formula": "HfZr3N", "space_group": "Cm", "property": "orbital make-up of the electronic states", "method": {"name": "r²SCAN, with Löwdin's projections of the states", "program": "our DFT code", "known_error": "In our tests on 61 crystals, our DFT code and VASP agreed within 0.05 eV on a centre and 1 point on a share nine times in ten, but another choice of orbitals often changes a share by 10 to 60% of itself, and typically moves a centre by 0.1 eV, or by 0.3 for an early metal's d and 0.7 for a metal's p."}, "notes": ["Our DFT code projects the states on free atoms' orbitals, made orthogonal by Löwdin's method, and our own script averages over energy, so counts and shares are approximate.", "A shell's centre is the mean energy of the middle 80% of its filled states, over all its element's atoms, and its marks are the means around their 10% and 90% points. Its count includes its share of the bonds, so a formally empty shell has one too.", "What a shell has below the lowest energy that is counted, as in the 2s bands of N, O and F, is left out, so its count can be short.", "Energies are from the Fermi level, and states are counted down to −12 eV. A shell may have gaps between its marks, so its centre is a mean and needn't be a level. Weight in a distant band can pull a mark far out, and the centre too.", "Densities of states are of both spins, and are converged to about 5%, except beside narrow peaks and in dips. Those at the Fermi level are averaged over about 0.1 eV, so beside a steep edge they take in its tail.", "The rest of the states lies in shells that aren't named, such as most elements' outer s, or in no orbital, as between the atoms. Most metals' empty p shells aren't projected on, so their neighbours' counts and shares take in part of that weight.", "These states are calculated without spin–orbit coupling, which would split Hf 5d."], "caution": "The crystal's structure or ground state is in some doubt; see the notes after the results.", "structure": {"cell": {"a": 10.455, "b": 6.529, "c": 5.669, "beta": 90.13}, "sites": [["Hf", "2a", 0, 0, 0], ["Hf", "2a", 0.2523, 0, 0.3302], ["Zr", "2a", 0.4978, 0, 0.9737], ["Zr", "2a", 0.7463, 0, 0.3272], ["Zr", "4b", 0.2486, 0.2502, 0.8088], ["Zr", "4b", 0.4994, 0.2435, 0.4958], ["N", "2a", 0.3664, 0, 0.6534], ["N", "2a", 0.6306, 0, 0.6568]], "relaxed_in": "r²SCAN", "starting_structure": "a calculated one from the Alexandria database"}, "values": {"filled_shells": {"Hf 5d": {"electrons_per_atom": 2.8, "centre_eV": -1.3, "lower_mark_eV": -3.2, "upper_mark_eV": -0.3}, "Zr 4d": {"electrons_per_atom": 2.9, "centre_eV": -1.73, "lower_mark_eV": -4.9, "upper_mark_eV": -0.4}, "N 2p": {"electrons_per_atom": 4.1, "centre_eV": -4.83, "lower_mark_eV": -5.7, "upper_mark_eV": -2.7}}, "states_at_the_fermi_level_per_eV_per_atom": 0.41, "mean_states_per_eV_per_atom_in_ranges_from_the_fermi_level": {"−1.5 to 0 eV": 0.95, "−0.3 to 0 eV": 0.72, "0 to 0.3 eV": 0.57, "0 to 1.5 eV": 0.84}, "shares_at_the_fermi_level_percent": {"Zr 4d": 64, "Hf 5d": 24, "N 2p": 2, "the rest": 10}, "states_at_the_fermi_level_per_eV_per_atom_of_its_element": {"Hf 5d": 0.49, "Zr 4d": 0.43, "N 2p": 0.044}}, "ground_state": {"method": "r²SCAN", "program": "our DFT code", "energy_above_hull_meV_per_atom": 45, "magnetic_order": "none"}, "notes_on_the_results": {"notes": ["Within 1.5 eV of the Fermi level the density of states, per eV and atom and averaged over about 0.1 eV, is highest (1.30) at −0.85 eV. It stays above half of that from −2.12 to −0.12 eV, which reaches beyond those 1.5 eV. Within 1.5 eV of the Fermi level it is lowest (0.40) at +0.05 eV.", "The remaining notes are on the crystal's structure and ground state.", "Another structure of this formula, one from Alexandria in space group Pmn2_1, lies 28 meV per atom below the crystal."]}, "run_times": {"this_property": ["Our DFT code, r²SCAN single point with density of states (10 atoms, 294 k-points, 12×12×12 k-mesh for the density of states): 96 s on 16 vCPUs (AMD EPYC)."]}}